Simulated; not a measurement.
{"formula": "HfF4", "space_group": "I4_1/amd", "property": "relaxed structure and formation energy", "method": {"name": "r²SCAN", "program": "dft", "known_error": "On oxides and halides in our tests, it missed measured formation enthalpies by 0.07 eV per atom and volumes by 1% on average. Its competing phases and elements may have used any of our builds. Put on one zero, their energies agreed within 0.13 meV per atom in nine of ten, but about one magnetic run in fifty ended in another state."}, "notes": ["The values with spin–orbit coupling rest on a further run, with no atom moved. All the others leave it out.", "The hull is built from a list of measured and predicted phases of these elements, in the same method. Most of those were relaxed by a learned potential and then loosely by DFT, which in a few left the potential's cell as it was.", "In our tests the cohesive energies of 22 transition metals missed by 0.4 eV per atom on average, and a compound carries its elements' errors in proportion.", "The formation energy is relative to hcp Hf and F₂ molecules.", "The gap of a halide in r²SCAN is typically 25 to 35% too narrow, by our tests."], "structure": {"origin_choice": 2, "cell": {"a": 6.492, "c": 5.646}, "sites": [["Hf", "4a", 0, 0.75, 0.125], ["F", "16h", 0, 0.0607, 0.1916]], "relaxed_in": "r²SCAN", "before_relaxation": {"source": "a calculated one from the Open Quantum Materials Database", "space_group": "I-42d", "cell": {"a": 6.404, "c": 5.331}, "sites": [["Hf", "4a", 0, 0, 0], ["F", "16e", 0.0117, 0.1903, 0.3286]]}}, "values": {"formation_energy_eV_per_atom": -4.027, "energy_above_hull_meV_per_atom": 49, "cohesive_energy_eV_per_atom": 6.0, "band_gap_eV": 7.44, "gap_is_direct": true, "least_direct_gap_eV": 7.44, "density_g_per_cm3": 7.1, "volume_Å3_per_atom": 11.9, "magnetic_order": "none", "formation_energy_with_spin_orbit_eV_per_atom": -4.023, "band_gap_with_spin_orbit_eV": 7.43, "least_direct_gap_with_spin_orbit_eV": 7.43, "dimensions_of_bonding": 3, "is_polar": false, "nearest_neighbours_Å": {"Hf–F": 2.05}, "neighbours": {"Hf": "8 F (4 at 2.05 and 4 at 2.17 Å)", "F": "2 Hf at 2.05 and 2.17 Å (114° apart)"}, "shortest_distances_of_other_pairs_Å": {"Hf–Hf": 3.54}, "lowest_mixture_of_other_formulas": [{"formula": "F2", "space_group": "C2/c", "share_of_atoms": 0.8, "formation_energy_eV_per_atom": -0.048, "structure_is_from": "the Materials Project"}, {"formula": "Hf", "share_of_atoms": 0.2}], "energy_above_that_mixture_meV_per_atom": -3989}, "measured": ["Measured on HfF4 (C2/c): cohesive energy 5.97 eV per atom (heats of formation).", "Measured on HfF4 (monoclinic, C2/c): density 7.13 g/cm³.", "Measured on HfF4 (C2/c): density 7.1 g/cm³.", "Measured on HfF4 (C2/c): formation enthalpy -1932 kJ/mol.", "Measured on HfF4 (monoclinic, C2/c): formation enthalpy -461.4 kcal/mol (298 K).", "Measured on HfF4 (C2/c): volume 11.89 Å³/atom (diffraction)."], "notes_on_the_results": {"notes": ["DFT reaches this structure both by itself and after a learned potential has taken the relaxation's first steps. No distortion of lower symmetry was looked for, except any that an order of spins or orbitals brings, so the crystal may be unstable against one.", "The crystal's relaxation began in space group I-42d with 10 atoms in the primitive cell, and ended within 0.03 Å of the higher symmetry of space group I4_1/amd.", "Through its 8 F, Hf shares edges with 4 Hf.", "The crystal lies 49 meV per atom above another structure of this formula, one built by analogy with a form of ZrF₄, in space group P4_2/m. That structure has a formation energy of −4.076 eV per atom and 11.9 Å³ per atom, and is listed with 40 atoms in its primitive cell. On its own mesh of k-points, that structure's gap is 6.6 eV in r²SCAN.", "Another structure of this formula, a measured one (COD 1539700) in space group C2/c, lies 43 meV per atom below the crystal.", "No moments survive from a start with parallel spins.", "The band gap is direct, at Γ. The conduction bands are as low at a point near k = (0.14, 0.14, 0), to within 0.01 eV. Here k is in the reciprocal axes of the conventional cell."]}, "run_times": {"relaxation_and_ground_state": ["The learned potential PET-MAD, first guess at the structure, which DFT may not use (10 atoms): 10 s on 4 vCPUs (AMD EPYC).", "r²SCAN single point, 4 runs (10 atoms): from 5 s (45 k-points) to 9 s (7×7×7 k-mesh) on 4 vCPUs (AMD EPYC), summing to 30 s.", "r²SCAN relaxation, 2 runs (10 atoms): 9 s (45 k-points, 6 steps) and 10 s (72 k-points, 7 steps) on 4 vCPUs (AMD EPYC).", "r²SCAN single point with band energies, 2 runs (10 atoms, 72 k-points): 6 s (bands at 11 k-points) and 10 s (bands at 60 k-points) on 4 vCPUs (AMD EPYC).", "r²SCAN+SOC single point with band energies (10 atoms, 45 k-points, bands at 10 k-points): 11 s on 4 vCPUs (AMD EPYC).", "Together these used 5.7 vCPU-minutes."]}}